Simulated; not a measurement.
{"formula": "IrSe2", "space_group": "C2/m", "property": "relaxed structure and formation energy", "method": {"name": "r²SCAN", "program": "dft", "known_error": "On compounds other than oxides and halides in our tests, it missed measured formation enthalpies by 0.06 eV per atom and volumes by 1.6% on average. Its competing phases and elements may have used any of our builds. Put on one zero, their energies agreed within 0.13 meV per atom in nine of ten, but about one magnetic run in fifty ended in another state."}, "notes": ["A learned potential took the relaxation's first steps, and DFT finished it. No distortion of lower symmetry was looked for, except any that an order of spins or orbitals brings, so the crystal may be unstable against one.", "The values with spin–orbit coupling rest on a further run, with no atom moved. All the others leave it out.", "The hull is built from a list of measured and predicted phases of these elements, in the same method. Most of those were relaxed by a learned potential and then loosely by DFT, which in a few left the potential's cell as it was.", "In our tests the cohesive energies of 22 transition metals missed by 0.4 eV per atom on average, and a compound carries its elements' errors in proportion.", "The states at the Fermi level are averaged over about 0.1 eV.", "A label such as Ir1 counts that element's sites, in the structure's order.", "The formation energy is relative to fcc Ir and trigonal Se."], "values": {"formation_energy_eV_per_atom": -0.391, "energy_above_hull_meV_per_atom": 25, "cohesive_energy_eV_per_atom": 4.45, "band_gap_eV": 0.0, "states_at_fermi_level_per_eV_per_atom": 0.22, "unenhanced_sommerfeld_coefficient_mJ_per_K2_per_mol_of_atoms": 0.53, "density_g_per_cm3": 9.93, "volume_Å3_per_atom": 19.52, "magnetic_order": "none", "formation_energy_with_spin_orbit_eV_per_atom": -0.386, "band_gap_with_spin_orbit_eV": 0.0, "states_at_fermi_level_with_spin_orbit_per_eV_per_atom": 0.23, "dimensions_of_bonding": 3, "is_polar": false, "nearest_neighbours_Å": {"Ir–Se": 2.44}, "neighbours": {"Ir1": "6 Se (2 at 2.49 and 4 at 2.50 Å) [IrSe₆ octahedron, angles 82 to 98°]", "Ir2": "6 Se at 2.44 to 2.55 Å [IrSe₆ octahedron, angles 80 to 100°]", "Se1": "3 Ir (2 at 2.47 and 1 at 2.49 Å) and 1 Se at 2.97 Å", "Se2": "3 Ir (2 at 2.50 and 1 at 2.55 Å) and 1 Se at 2.97 Å", "Se3": "3 Ir (1 at 2.44 and 2 at 2.50 Å) and 1 Se at 2.68 Å"}, "shortest_distances_of_other_pairs_Å": {"Ir–Ir": 3.75}, "lowest_mixture_of_other_formulas": [{"formula": "Ir3Se8", "space_group": "R-3", "share_of_atoms": 0.524, "formation_energy_eV_per_atom": -0.354, "structure_is_from": "the Materials Project"}, {"formula": "Ir2Se3", "space_group": "Pbcn", "share_of_atoms": 0.476, "formation_energy_eV_per_atom": -0.332, "structure_is_by_analogy": true}], "energy_above_that_mixture_meV_per_atom": -48}, "measured": ["Measured on IrSe2 (Pnma): band gap 1.0 eV (powder, 300 K, optical absorption).", "Measured on IrSe2 (Pnma): optical gap 1.0 eV (300 K, direct, approximate).", "Measured on IrSe2 (orthorhombic, Pnma): optical gap 1.0 eV (polycrystal, p-type, approximate value).", "Measured on IrSe2 (Pnma): volume 19.35 Å³/atom (diffraction)."], "structure": {"cell": {"a": 18.621, "b": 3.754, "c": 5.025, "beta": 89.98}, "sites": [["Ir", "2a", 0, 0, 0], ["Ir", "4i", 0.3406, 0, 0.4928], ["Se", "4i", 0.1219, 0, 0.7939], ["Se", "4i", 0.2189, 0, 0.2625], ["Se", "4i", 0.4571, 0, 0.7142]], "relaxed_in": "r²SCAN", "before_relaxation": {"source": "a calculated one from the Alexandria database", "space_group": "C2/m", "cell": {"a": 18.758, "b": 3.797, "c": 5.036, "beta": 90.05}, "sites": [["Ir", "2a", 0, 0, 0], ["Ir", "4i", 0.3407, 0, 0.4924], ["Se", "4i", 0.1222, 0, 0.7946], ["Se", "4i", 0.2184, 0, 0.2625], ["Se", "4i", 0.4573, 0, 0.7145]]}}, "notes_on_the_results": {"notes": ["Through its 6 Se, Ir1 shares edges with 2 Ir, and corners with 8 Ir (Ir–Se–Ir 120 to 123°). Through its 6 Se, Ir2 shares edges with 4 Ir, and corners with 4 Ir (Ir–Se–Ir 120 to 123°).", "The crystal lies 25 meV per atom above another structure of this formula, a measured one (COD 9009096) in space group Pnma. That structure has a formation energy of −0.416 eV per atom and 19.8 Å³ per atom, and is listed with 24 atoms in its primitive cell. On its own mesh of k-points, that structure's gap is 0.3 eV in r²SCAN (a full calculation, which looks between those k-points, may find it up to 1 eV narrower, or closed).", "The relaxed crystal is itself among the listed phases, one built by analogy with a form of IrTe₂.", "No lower state came from starting with parallel spins."]}, "run_times": {"relaxation_and_ground_state": ["The learned potential PET-MAD, first guess at the structure, which DFT may not use (9 atoms): 14 s on 4 vCPUs (Intel Xeon).", "r²SCAN single point, 2 runs (9 atoms): 10 s (200 k-points, light settings) and 22 s (48 k-points, spin-polarised) on 4 vCPUs (Intel Xeon).", "r²SCAN single point, 3 runs (9 atoms): from 10 s (200 k-points, spin-polarised, light settings) to 14 s (540 k-points) on 16 vCPUs (Intel Xeon), summing to 36 s.", "r²SCAN relaxation (9 atoms, 200 k-points, 8 steps): 9 s on 16 vCPUs (Intel Xeon).", "r²SCAN single point with band energies (9 atoms, 288 k-points, bands at 342 k-points): 19 s on 16 vCPUs (Intel Xeon).", "r²SCAN single point with density of states (9 atoms, 120 k-points, 960-point k-mesh for the density of states): 24 s on 16 vCPUs (Intel Xeon).", "r²SCAN+SOC single point with density of states (9 atoms, 120 k-points, 960-point k-mesh for the density of states): 54 s on 16 vCPUs (Intel Xeon).", "Together these used 41 vCPU-minutes."]}}